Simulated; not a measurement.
{"formula": "CsH3", "space_group": "Cmcm", "property": "spin–orbit splittings at the band edges", "method": {"name": "r²SCAN with spin–orbit coupling", "program": "dft", "known_error": "In our tests on 11 semiconductors with no atom heavier than tellurium, r²SCAN's split-off energies were typically 5% under the measured ones (in Carrier and Wei, arXiv:cond-mat/0403409), while its gaps are usually too narrow, and its spin splittings have had only one test against measurement (Sakano et al., arXiv:1205.3005)."}, "notes": ["The bands, and so the gap, were made self-consistent with spin–orbit coupling, with no atom moved.", "The crystal has an inversion, which with time reversal keeps every level twofold, so no band's spins are split.", "Coordinates of k are in the reciprocal axes of the conventional cell.", "The remaining notes are on the crystal's structure and ground state.", "The gap in r²SCAN is typically 20 to 30% too narrow, by our tests."], "structure": {"cell": {"a": 5.11, "b": 10.431, "c": 6.196}, "sites": [["Cs", "4c", 0, 0.1525, 0.25], ["H", "4c", 0, 0.8347, 0.25], ["H", "8g", 0.0739, 0.4411, 0.25]], "relaxed_in": "r²SCAN", "starting_structure": "a calculated one from the Alexandria database"}, "values": {"r²SCAN_gap_without_the_coupling_eV": 3.36, "r²SCAN_gap_with_the_coupling_eV": 3.35, "valence_top_at": "near k = (0.14, 1, 0.5)", "conduction_bottom_at": "near k = (0.19, 1, 0.5)", "valence_spin_splitting_meV": 0, "valence_spin_splitting_coefficient_α_eV_Å": 0, "conduction_spin_splitting_meV": 0, "conduction_spin_splitting_coefficient_α_eV_Å": 0}, "ground_state": {"method": "r²SCAN", "program": "dft", "energy_above_hull_meV_per_atom": 19, "magnetic_order": "none"}, "notes_on_the_results": {"notes": ["Without the coupling, neither edge is a threefold level that lies clear of the other bands, so no split-off energy is given."]}, "run_times": {"this_property": ["r²SCAN+SOC single point with band energies (8 atoms, 72 k-points, with a search for the band edges over many further k-points): 4 s on 16 vCPUs (AMD EPYC)."]}}